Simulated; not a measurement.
{"step": "CH2CCHC(CH2)OH* → CH2CCHC(CH2)O* + H*", "face": "NiSi(010)", "about": "Part of a network of reactions for the thermal atomic layer deposition of NiSi on itself. The slab was cut from the crystal at rev-vdW-DF2's lattice (a = 5.156, b = 3.364, c = 5.600 Å), and is 6.7 Å thick, with its lowest 40% of atoms held and Ni and Si outermost. In rev-vdW-DF2 its surface energy is 16% above that of the lowest face that was tried, (111), at chemical potentials midway between those of the film's equilibria with its two neighbouring solids. In rev-vdW-DF2's tests of this slab with Cl, CO and an adatom, a finer k-mesh than the energies' moved an energy of adsorption by up to 0.01 eV (0.9%), a wider cell (where the site was the same) by 0.05 eV (3.9%), and more held layers by 0.03 eV (2.3%), where the percentages are of those energies' mean size. Large adsorbates in the wide cell also shift the top atoms sideways, by up to 0.5 Å, which those tests don't cover. ", "method": "Plane-wave PAW DFT in our DFT code. rev-vdW-DF2 made the structures and vibrations, from starts that learned potentials proposed, and r²SCAN+rVV10, optB88-vdW and RPBE are single points on those structures. optB88-vdW is close kin to rev-vdW-DF2, so their agreement shows little, and RPBE has no dispersion, so it binds large fragments too weakly. A star marks what is adsorbed. Each fragment is alone in its cell on a clean face, where a film that grows is crowded and rough. Energies are electronic, with no zero-point energy unless they say so. The slab is Ni40Si40, with its lowest 32 atoms held, in a cell of 1.16 nm² by 22.5 Å, with a dipole correction. Its k-mesh is 2×2 shifted for structures and 3×3 shifted for energies, which are extrapolated from a Gaussian smearing of 0.2 eV. Each energy had a search for lower electronic states. rev-vdW-DF2's also tested for a magnet, and the other methods have spin only where it found one. Wavenumbers are with the slab held still, so by the reduced mass the stretch of a bond to one of its atoms is too low, by up to about half where that atom is much the lighter. Reactants and products are each at their lowest found, and apart, from runs that aren't among those timed here. Free molecules and solids were relaxed in rev-vdW-DF2 too, in cells and meshes of their own, and each method has one cutoff for them and the slab. Atoms count as bonded within 1.22 times the sum of their covalent radii plus 0.1 Å, and hollows of different stacking aren't told apart.", "search": "The learned potential PET-MAD began 18 scans and 40 guesses with the bonds half made, and refined the lowest, which it also tried at 24 other places. Another learned potential climbed from 32 copies of the lowest tops. DFT tried 3 of the lowest paths, and a lower one may exist. Moves between sites and conformers are taken to be faster than the step. One calculator jumped between all these structures, which is the likely cause of any warning on its trajectory's energy.", "known_errors": ["Against 15 barriers of small molecules on Ru, Rh, Ir and NiAl, derived from measurements (three are those of functionals that match molecular beams, one of them RPBE), the mean absolute error was 0.41 eV (46% of the mean size) in rev-vdW-DF2, 0.50 (55%) in r²SCAN+rVV10, 0.35 (39%) in optB88-vdW and 0.16 (18%) in RPBE. On average rev-vdW-DF2 put the 7 from the gas 0.56 eV (77%) too low, the 5 splittings on the surface 0.29 eV (31%) too low and the 3 recombinations 0.28 eV (22%) too high. In rev-vdW-DF2, 29 differences between them of over 0.2 eV (0.87 on average) were 58% off, and 86% had the right sign. So rev-vdW-DF2 missed our pass mark (0.2 eV and 25%, with differences under 50% off and 85% right in sign). RPBE met it. Trends between faces are barely tested. No measured case had a halogen, a precursor or a large ligand, or was on Mo or a silicide.", "A random 162 steps were searched again on PET-MAD alone, about three times as hard and from another seed. In rev-vdW-DF2 its top was over 0.1 eV lower (about 14% of a typical barrier) in 24, and that much higher in 11. Only 10 of the lower ones were converged saddles that lead to the products, and those were at most 0.5 eV lower.", "As a test of the program alone, VASP made r²SCAN+rVV10 single points on the same structures for 1099 steps of smaller fragments without spin. Its barriers differed from our DFT code's by a mean 0.004 eV (0.6% of their mean size), and by at most 0.03."], "outcome": "The top is a saddle that was converged on DFT's forces, with a negative curvature along its mode. DFT relaxations from its two sides gave the structures before and after it. Those could stop at 0.05 eV/Å, so either may be a shelf and no true minimum.", "top_above_the_reactants_eV": {"rev-vdW-DF2": 0.55, "r²SCAN+rVV10": 0.57, "optB88-vdW": 0.66, "RPBE": 0.88, "range": "0.33 eV, 50% of their mean size (0.11 eV without RPBE)"}, "top_above_the_free_molecule_eV": {"rev-vdW-DF2": -2.89, "r²SCAN+rVV10": -3.42, "optB88-vdW": -2.73, "RPBE": -1.19, "range": "2.23 eV, 87% of their mean size (0.69 eV without RPBE)", "signs": "agree"}, "reaction_energy_eV": {"rev-vdW-DF2": -0.78, "r²SCAN+rVV10": -0.92, "optB88-vdW": -0.77, "RPBE": -0.48, "range": "0.44 eV, 60% of their mean size (0.15 eV without RPBE)", "signs": "agree"}, "rates": {"about": "By transition-state theory, at kT/h over the highest in free energy of the top and the two sides, with no tunnelling, diffusion or count of equivalent paths. Where two fragments meet, a constant is per site, and is to be multiplied by both coverages. The adsorbate's atoms vibrate harmonically on a rigid slab, with imaginary modes and those under 50 cm⁻¹ raised to that, which understates the entropy of what is loosely bound.", "°C": [200, 300, 400], "forward": {"rev-vdW-DF2_zero_point_change_to_the_top_eV": -0.19, "rev-vdW-DF2_prefactor_over_the_top_at_300_°C_per_s": "1.4e+12", "log10_rate_constant_per_s": {"rev-vdW-DF2": [8.2, 8.9, 9.5], "r²SCAN+rVV10": [8.1, 8.8, 9.3], "optB88-vdW": [7.1, 8.0, 8.7], "RPBE": [4.8, 6.1, 7.0], "range": [3.4, 2.8, 2.5], "range_without_RPBE": [1.1, 0.9, 0.8]}}, "backward": {"rev-vdW-DF2_zero_point_change_to_the_top_eV": -0.06, "rev-vdW-DF2_prefactor_over_the_top_at_300_°C_per_s": "6.5e+12", "log10_rate_constant_per_s": {"rev-vdW-DF2": [-0.8, 1.6, 3.3], "r²SCAN+rVV10": [-2.4, 0.3, 2.1], "optB88-vdW": [-1.8, 0.8, 2.6], "RPBE": [-1.0, 1.4, 3.1], "range": [1.6, 1.3, 1.2], "range_without_RPBE": [1.6, 1.3, 1.2]}}, "from_the_gas": {"about": "Of an ideal gas that is trapped at every collision, and then either leaves or takes this step, on 15 sites a nm².", "collisions_per_site_and_s_at_10_Pa": [8900.0, 8100.0, 7500.0], "log10_chance_per_collision": {"rev-vdW-DF2": [0.0, 0.0, 0.0], "r²SCAN+rVV10": [0.0, 0.0, 0.0], "optB88-vdW": [0.0, 0.0, 0.0], "RPBE": [0.0, 0.0, 0.0], "range": [0.0, 0.0, 0.0], "range_without_RPBE": [0.0, 0.0, 0.0]}}}, "in_rev-vdW-DF2": {"apart": {"CH2CCHC(CH2)OH*": "C to 1 Si (×3)", "CH2CCHC(CH2)O*": "C to 1 Si (×2); C to 1 Ni (×3); O to 1 Si", "H*": "H to 1 Si"}, "along_the_path": {"before": {"eV_against_the_top_on_the_structures_mesh": -0.38, "parting_O11–H12_Å": 0.98, "bonded": "C to 1 Si; C to 1 Ni and 1 Si; C to 1 Ni (×2)"}, "top": {"eV_against_the_top_on_the_structures_mesh": 0.0, "parting_O11–H12_Å": 1.21, "bonded": "C to 1 Si; C to 1 Ni and 1 Si; C to 1 Ni (×2); O to 1 Si; H to 1 Si"}, "after": {"eV_against_the_top_on_the_structures_mesh": -1.18, "parting_O11–H12_Å": 2.65, "bonded": "C to 1 Si; C to 1 Ni and 1 Si; C to 1 Ni (×2); O to 1 Si; H to 1 Si"}}, "at_the_top": {"bonds_to_the_slab_Å": {"C1–Si(s)": [1.94], "C4–Si(s)": [1.89], "C4–Ni(s)": [2.16], "C5–Ni(s)": [2.06], "C8–Ni(s)": [2.14], "O11–Si(s)": [1.97], "H12–Si(s)": [1.84]}, "own_bonds_Å": {"C1–C4": 1.5, "C4–C5": 1.41, "C5–C7": 1.47, "C7–C8": 1.39, "C7–O11": 1.41, "O11–H12": 1.21}, "bader_charge_e": -1.8, "bader_charges_e": {"C1": -0.6, "C4": -0.7, "C5": -0.1, "C7": 0.37, "C8": -0.1, "O11": -1.16}, "work_function_eV": {"clean": 5.01, "with_it": 4.37}, "d_band_centre_of_the_bonded_atoms_when_clean_eV": -1.77, "largest_move_of_a_slab_atom_Å": 0.17, "wavenumbers_cm-1": "1196i 158 173 187 247 296 314 406 428 454 496 547 576 605 688 721 811 830 844 937 968 1019 1082 1100 1115 1171 1236 1342 1378 1403 1472 2921 2968 3013 3051 3143", "structure_Å": "C1 0.00 0.00 1.70; H2 0.26 0.90 2.29; H3 -0.76 -0.57 2.27; C4 1.20 -0.84 1.40; C5 2.48 -0.47 1.86; H6 2.58 0.45 2.46; C7 3.69 -1.29 1.80; C8 3.79 -2.63 2.15; H9 4.77 -3.06 2.36; H10 2.93 -3.09 2.65; O11 4.87 -0.54 1.60; H12 5.79 -1.28 1.34; Si(s) -0.86 0.54 0.05; Si(s) 1.17 -2.07 -0.03; Ni(s) 2.53 -0.24 -0.18; Ni(s) 3.33 -2.90 0.08; Si(s) 4.68 0.50 -0.06; Si(s) 6.84 -2.06 0.06"}}, "notes": ["No barrier was sought between the gas and its adsorbed state."], "run_times": ["a search for a fragment's poses with the learned potential PET-MAD (92 atoms): 742 s on 16 vCPUs (AMD EPYC).", "a search for a step's saddles with the learned potential PET-MAD (92 atoms): 651 s on 16 vCPUs (AMD EPYC).", "rev-vdW-DF2 search for a saddle and its ends in our DFT code, with the learned potential PET-MAD choosing the steps (92 atoms): 1,236 s on 16 vCPUs (Intel Xeon).", "rev-vdW-DF2 relaxation of a slab in our DFT code (80 atoms): 40 s on 16 vCPUs (Intel Xeon).", "rev-vdW-DF2 single point on a slab in our DFT code, with a search for lower electronic states, 3 runs (80 to 92 atoms): 25 to 366 s each on 16 vCPUs (AMD EPYC, Intel Xeon).", "r²SCAN+rVV10 single point on a slab in our DFT code, with a search for lower electronic states, 2 runs (80 to 92 atoms): 243 to 1,064 s each on 16 vCPUs (Intel Xeon).", "optB88-vdW single point on a slab in our DFT code, with a search for lower electronic states, 2 runs (80 to 92 atoms): 48 to 91 s each on 16 vCPUs (Intel Xeon).", "RPBE single point on a slab in our DFT code, with a search for lower electronic states, 2 runs (80 to 92 atoms): 28 to 48 s each on 16 vCPUs (AMD EPYC, Intel Xeon).", "searches for saddles and their ends with a learned potential, and not DFT (92 atoms): 15 s on one shared H100.", "rev-vdW-DF2 force constants of an adsorbate by finite differences in our DFT code, 2 runs (92 atoms): 506 to 919 s each on 16 vCPUs (AMD EPYC, Intel Xeon)."]}